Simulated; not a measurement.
{"formula": "NbCoRu", "space_group": "P6_3/mmc", "property": "Bader charges", "method": {"name": "r²SCAN, with Bader's analysis of the density", "program": "our DFT code", "known_error": "In our tests on over 100 crystals, our DFT code's and VASP's mean charges of an element differed by 0.01 e in the median, and by about 0.3 e at most, in perchlorates, where our DFT code's match a calculation with all the electrons."}, "notes": ["A Bader charge is not an oxidation state: in a salt it's usually smaller, and in an alloy it also counts how the atoms share the space.", "Our own script averages the atoms' charges, and gives any maximum of the density on a bond between two like atoms of a non-metal or metalloid to those atoms.", "Electrons between the atoms, as in an electride, count as an atom's unless the density has a maximum there.", "The remaining notes are on the crystal's structure and ground state.", "r²SCAN puts the magnetic metals Cr, Fe and Co too low in energy beside many of their compounds, so one that has been made can seem unstable, most of all where that element is among its competing phases.", "r²SCAN can give a metal moments that are too large, or that the real one lacks, and can choose the wrong order."], "structure": {"cell": {"a": 4.227, "c": 5.301}, "sites": [["Nb", "2c", "1/3", "2/3", 0.25], ["Co", "2d", "1/3", "2/3", 0.75], ["Ru", "2a", 0, 0, 0]], "relaxed_in": "r²SCAN", "starting_structure": "a calculated one from the Open Quantum Materials Database"}, "values": {"mean_charges_e": {"Nb": 1.26, "Co": -0.55, "Ru": -0.71}, "mean_basin_volumes_Å3": {"Nb": 12.3, "Co": 12.3, "Ru": 16.4}}, "ground_state": {"method": "r²SCAN", "program": "our DFT code", "energy_above_hull_meV_per_atom": 36, "magnetic_order": "antiferromagnetic"}, "run_times": {"this_property": ["Our DFT code, r²SCAN single point with Bader charges (6 atoms, 1,440 k-points, spin-polarised): 2.7 min on 4 vCPUs (AMD EPYC)."]}}